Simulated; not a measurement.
{"formula": "ZnMn2SnO6", "space_group": "R3", "property": "electronic permittivity and Born charges", "method": {"name": "HSE06 perturbation theory, with the ions held, on the structure from r²SCAN+U (U = 1.7 eV on Mn), in its magnetic order", "program": "dft", "known_error": "In our tests of HSE06 on 15 magnetic insulators, beside four in which it gave no value or didn't finish, the electronic permittivity was typically 6% from the measured one, and no crystal's mean error was much over 10%, except in two compounds of Eu, whose values were 20 and 51% too high."}, "notes": ["The indices and the reflectance, at normal incidence, hold well below the gap and above the vibrations, and the polarisability is by Clausius and Mossotti's relation. A single permittivity is a mean over directions, and the single index and the reflectance follow from the mean electronic permittivity. The principal indices are listed lowest first, and the birefringence is their spread.", "Tensors have x along a and y in the plane of a and b, and a Born tensor is that of the atom at its site's listed position, with a row for each direction of the field. An element's sites are numbered in the structure's order.", "The structure's stability wasn't tested in HSE06.", "The values leave out spin–orbit coupling.", "The remaining notes are on the crystal's structure and ground state.", "In our tests on oxides, the gap in r²SCAN with a U missed measured ones by 0.5 eV on average, and was about as often too wide as too narrow.", "r²SCAN+U can choose the wrong magnetic order, or give one to a crystal that really has none."], "caution": "Some of these results are doubtful; see the notes after them.", "structure": {"cell": {"a": 5.172, "c": 14.081}, "sites": [["Zn", "3a", 0, 0, 0], ["Mn", "3a", 0, 0, 0.2112], ["Mn", "3a", 0, 0, 0.7251], ["Sn", "3a", 0, 0, 0.5186], ["O", "9b", 0.0356, 0.6971, 0.2818], ["O", "9b", 0.0405, 0.376, 0.7905]], "relaxed_in": "r²SCAN+U (U = 1.7 eV on Mn)", "starting_structure": "a calculated one from the Alexandria database"}, "values": {"electronic_permittivity": 6.49, "refractive_index": 2.55, "principal_refractive_indices": [2.487, 2.579, 2.579], "birefringence": 0.092, "reflectance_below_the_gap": 0.19, "electronic_polarisability_Å3_per_formula_unit": 16.8, "electronic_permittivity_tensor": [[6.65, 0, 0], [0, 6.65, 0], [0, 0, 6.18]], "born_charges_e": [{"site": "Zn", "mean": 2.56, "tensor": [[2.32, -0.17, 0], [0.17, 2.32, 0], [0, 0, 3.03]]}, {"site": "Mn1", "mean": 3.8, "tensor": [[4.13, -0.56, 0], [0.56, 4.13, 0], [0, 0, 3.14]]}, {"site": "Mn2", "mean": 2.76, "tensor": [[2.71, -0.15, 0], [0.15, 2.71, 0], [0, 0, 2.85]]}, {"site": "Sn", "mean": 3.99, "tensor": [[4.73, -0.24, 0], [0.24, 4.73, 0], [0, 0, 2.52]]}, {"site": "O1", "mean": -2.2, "tensor": [[-2.24, 0.72, -0.19], [0.55, -2.55, 0.54], [-0.18, 0.96, -1.8]]}, {"site": "O2", "mean": -2.17, "tensor": [[-2.13, -0.37, 0.07], [-0.94, -2.34, -0.74], [-0.12, -0.65, -2.05]]}]}, "ground_state": {"method": "r²SCAN+U", "program": "dft", "energy_above_hull_meV_per_atom": 88, "magnetic_order": "ferromagnetic"}, "notes_on_the_results": {"notes": ["Where the gap without exact exchange is narrow or closed, as it is here, HSE06's electronic permittivity can be far off."]}, "run_times": {"this_property": ["HSE06 single point (10 atoms, 98 k-points, spin-polarised): 25 s on 16 vCPUs (AMD EPYC).", "HSE06 DFPT permittivity and Born charges with their ground state (10 atoms, 98 k-points, further k-points of its own for the field's response, spin-polarised): 3.5 min on 32 vCPUs (AMD EPYC).", "Together these used 2.0 vCPU-hours."]}}